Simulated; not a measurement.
{"formula": "FrOH·H2O", "space_group": "Cmc2_1", "property": "spin–orbit splittings at the band edges", "method": {"name": "r²SCAN with spin–orbit coupling", "program": "dft", "known_error": "In our tests on 11 semiconductors with no atom heavier than tellurium, r²SCAN's split-off energies were typically 5% under the measured ones (in Carrier and Wei, arXiv:cond-mat/0403409), while its gaps are usually too narrow, and its spin splittings have had only one test against measurement (Sakano et al., arXiv:1205.3005)."}, "notes": ["The bands, and so the gap, were made self-consistent with spin–orbit coupling, with no atom moved.", "Coordinates of k are in the reciprocal axes of the conventional cell.", "The remaining notes are on the crystal's structure and ground state.", "Nearly all the compounds of Fr from which the hull is built are copies of like elements' compounds, so a missing competing phase is likelier than usual.", "The gap in r²SCAN is typically 20 to 30% too narrow, by our tests."], "caution": "The crystal's structure or ground state is in some doubt; see the notes after the results.", "values": {"r²SCAN_gap_without_the_coupling_eV": 4.5, "r²SCAN_gap_with_the_coupling_eV": 4.47, "valence_top_at": "near k = (0.47, 0.01, 0.46)", "conduction_bottom_at": "Γ", "valence_spin_splitting_meV": 2, "conduction_spin_splitting_meV": 0, "conduction_spin_splitting_coefficient_α_eV_Å": "under 0.05"}, "structure": {"cell": {"a": 4.403, "b": 11.689, "c": 6.488}, "sites": [["Fr", "4a", 0, 0.1571, 0], ["O", "4a", 0, 0.1412, 0.4894], ["O", "4a", 0, 0.4607, 0.1121], ["H", "4a", 0, 0.4886, 0.2522], ["H", "8b", 0.1852, 0.0991, 0.541]], "relaxed_in": "r²SCAN", "starting_structure": "a guess, made by putting other elements into another crystal's structure, with its cell estimated from like compounds, by learned potentials and a fit to DFT's volumes"}, "ground_state": {"method": "r²SCAN", "program": "dft", "energy_above_hull_meV_per_atom": 9, "magnetic_order": "none"}, "notes_on_the_results": {"notes": ["Without the coupling, neither edge is a threefold level that lies clear of the other bands, so no split-off energy is given.", "Spins at the valence edge: the band's two branches lie 2.1 meV apart. The edge is a valley away from the k-points at which time reversal makes them meet, so it has no linear coefficient.", "Spins at the conduction edge: the band's two branches lie within 1 meV of each other. Near Γ they have no splitting that is linear in k, or one with a coefficient under 0.05 eV Å. The fit gives about 0.036, which is too small to be resolved here.", "The remaining notes are on the crystal's structure and ground state.", "The crystal lies 9 meV per atom above another structure of this formula, one built by analogy with a form of CsO₂H₃, in space group Amm2."]}, "run_times": {"this_property": ["r²SCAN+SOC single point with band energies (12 atoms, 72 k-points, with a search for the band edges over many further k-points): 1.8 min on 16 vCPUs (Intel Xeon)."]}}